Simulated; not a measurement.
{"formula": "MgHgSeS", "space_group": "R3m", "property": "surface energy and band edges", "of": {"face": "(0 1 -1 8)", "terminations": ["HgS, with MgSe at 0.18 Å beneath it as cut", "MgSe, with HgS at 0.18 Å beneath it as cut"]}, "method": {"name": "r²SCAN+rVV10 on a slab", "program": "dft"}, "notes": ["The cut breaks 2.0 Hg–S (2.55 Å), 2.0 Hg–Se (2.63 Å), 2.0 Mg–S (2.49 Å) and 2.0 Mg–Se (2.57 Å) bonds per nm², for the two new faces together.", "The slab's two sides differ, so its energy and stress are their means, and any pair of numbers is in the order of the terminations.", "The slab is bare and stoichiometric. A learned potential (PET-OMat) chose its cut.", "The values leave out spin–orbit coupling.", "The remaining notes are on the crystal's structure and ground state.", "Without spin–orbit coupling, a narrow gap in r²SCAN+rVV10 of a compound of Sb, Te, Hg or Tl can be too wide as well as too narrow."], "caution": "Some of these results are doubtful; see the notes after them.", "values": {"mean_surface_energy_J_per_m2": null, "ionisation_energy_eV": null, "electron_affinity_eV": null}, "structure": {"cell": {"a": 4.172, "c": 20.421}, "sites": [["Mg", "3a", 0, 0, 0], ["Hg", "3a", 0, 0, 0.4888], ["Se", "3a", 0, 0, 0.8739], ["S", "3a", 0, 0, 0.3639]], "relaxed_in": "r²SCAN+rVV10", "starting_structure": "a calculated one from the Alexandria database", "slab": {"atoms": 40, "thickness_A": 20.8, "surface_cell": {"a": 4.17, "b": 11.8, "gamma": 90.0}}}, "ground_state": {"method": "r²SCAN+rVV10", "program": "dft", "energy_above_hull_meV_per_atom": 99, "magnetic_order": "none"}, "notes_on_the_results": {"notes": ["As cut, the slab has an electric field inside, from a polar cut or from charge that passes between its sides, and it wasn't relaxed. Another termination of this face needn't have one. Such a field tilts a slab's levels, and makes its energy depend on its thickness. So its figures are unreliable, and none is given as a value."], "on_the_method": {"known_error": "None applies, since it gives no value."}}, "run_times": {"this_property": ["The learned potential PET-OMat, first guess at the structure, which DFT may not use (4 atoms): 10 s on 4 vCPUs (AMD EPYC).", "The learned potential PET-OMat, screening and relaxations of candidate slabs, 5 runs (at most 128 atoms): from 28 s (1 face) to 3.0 min (12 faces) on 16 vCPUs, summing to 5.5 min.", "r²SCAN+rVV10 relaxation in a fixed cell (28 atoms, 16 k-points, cell with vacuum, 6 steps): 1.9 min on 4 vCPUs (Intel Xeon 6975P-C).", "r²SCAN+rVV10 relaxation in a fixed cell, 3 runs (cell with vacuum): from 33 s (20 atoms, 18 k-points, 9 steps) to 71 s (40 atoms, 16 k-points, 8 steps) on 16 vCPUs (AMD EPYC), summing to 2.5 min.", "r²SCAN+rVV10 single point, 9 runs: from 10 s (4 atoms, 272 k-points) to 95 s (4 atoms, 2,002 k-points) on 4 vCPUs, summing to 6.5 min.", "r²SCAN+rVV10 single point, 20 runs: from 14 s (28 atoms, 9 k-points, cell with vacuum) to 3.7 min (56 atoms, 49 k-points, cell with vacuum) on 16 vCPUs, summing to 22 min.", "r²SCAN+rVV10 single point with band energies, 2 runs (cell with vacuum): 51 s (28 atoms, 28 k-points, bands at 26 k-points) and 64 s (40 atoms, 16 k-points, bands at 20 k-points) on 16 vCPUs (AMD EPYC).", "r²SCAN+rVV10 single point with band energies (4 atoms, 196 k-points, bands at 1 k-point): 8 s on 4 vCPUs (AMD EPYC).", "HSE06 single point with band energies (4 atoms, 196 k-points, bands at 1 k-point): 23 s on 16 vCPUs (AMD EPYC).", "HSE06 single point (28 atoms, 9 k-points, cell with vacuum): 71 s on 16 vCPUs (AMD EPYC).", "Together these used 9.4 vCPU-hours.", "These runs were for 9 cuts of its faces together."]}}